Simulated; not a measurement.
{"formula": "Ce2ReAl3", "space_group": "P6_3/mmc", "property": "electric field gradients and quadrupole couplings", "method": {"name": "r²SCAN", "program": "dft", "known_error": "In our tests on 74 crystals, none a known magnet or with a U, 83 quadrupole couplings lay typically 10% from the measured ones, but small ones can be far off, and in four salts with nearly degenerate d orbitals Fe's Mössbauer splittings were mostly 1.6 to 3 times too large."}, "notes": ["The gradients are for atoms at rest. Vzz is the tensor's principal value of largest size. A coupling is the size of eQVzz/h, for the isotope's tabulated quadrupole moment Q (Stone, IAEA, INDC(NDS)-0833, 2021). The gradients are calculated with harder PAW data than usual, which can change the gradients at elements other than Re by about a tenth.", "Spin–orbit coupling is left out, which can move the gradients at and beside Ce and Re. In our tests it moved some heavy elements' by next to nothing, and Bi's in Bi₂Se₃ by over half.", "The remaining notes are on the crystal's structure and ground state.", "r²SCAN leaves the 4f electron of trivalent Ce at the Fermi level, which can make an insulator a metal. A partly filled 4f shell has several states in r²SCAN, and a calculation can end in one that is up to 0.1 eV per atom above the lowest.", "r²SCAN can give a metal moments that are too large, or that the real one lacks, and can choose the wrong order."], "caution": "Some of these results are doubtful; see the notes after them.", "structure": {"cell": {"a": 5.527, "c": 9.052}, "sites": [["Ce", "4f", "1/3", "2/3", 0.0484], ["Re", "2a", 0, 0, 0], ["Al", "6h", 0.8392, 0.6784, 0.25]], "relaxed_in": "r²SCAN", "starting_structure": "a calculated one from the Alexandria database"}, "values": {"sites": {"Ce": {"Vzz_1e21_V_per_m2": null}, "Re": {"Vzz_1e21_V_per_m2": -2.9, "asymmetry": 0.3, "Vzz_axis": "towards a neighbouring Al", "isotope": "187Re", "quadrupole_coupling_size_MHz": 136, "highest_NQR_line_MHz": 40.1}, "Al": {"Vzz_1e21_V_per_m2": -2.35, "asymmetry": 0.09, "isotope": "27Al", "quadrupole_coupling_size_MHz": 8.32, "highest_NQR_line_MHz": 2.49}}}, "ground_state": {"method": "r²SCAN", "program": "dft", "energy_above_hull_meV_per_atom": 0, "magnetic_order": "antiferromagnetic", "kind_of_order_is_decided_in_this_method": false}, "notes_on_the_results": {"notes": ["In 10²¹ V/m², Vzz comes out as +5.85 (asymmetry 0.11) at Ce. That isn't given as a value, since the f shell may be partly filled, and this calculation can't be relied on for which of its orbitals are filled.", "By Löwdin's projections, Re's d orbitals hold 6.14 electrons, and dxy + dx²−y² − (dxz + dyz)/2 − dz² is +0.04, with z along the axis of Vzz. These counts move charge from anions to cations, so they compare only between sites with like neighbours, and to about 0.03 electron. A positive imbalance makes Vzz more positive, but uneven p orbitals, which aren't counted, often outweigh it.", "At Al, a coarser mesh of k-points may change the gradient by up to a quarter, or by 0.04 × 10²¹ V/m² where it is small.", "The gradients are those of the magnetic state, whose order, uneven filling of the orbitals or slight distortion can give a site a gradient or an asymmetry that the structure's symmetry forbids. Where it makes a site's atoms differ, the largest is given. Vzz runs from −2.35 to −2.25 at Al. An NQR line leaves out the hyperfine field of that order, which would split it.", "The remaining notes are on the crystal's structure and ground state.", "The magnetic order is undecided, since the lowest states are too close to rank with confidence.", "In its magnetic order, a distortion strains the crystal by up to 0.7% and shifts atoms by up to 0.06 Å, which is averaged out in the structure that is given."]}, "run_times": {"this_property": ["r²SCAN single point with electric field gradients, 2 runs (24 atoms, spin-polarised, 800 eV cutoff): 15 min (180 k-points) and 32 min (400 k-points) on 16 vCPUs (Intel Xeon).", "r²SCAN single point (24 atoms, 300 k-points, spin-polarised): 6.8 min on 16 vCPUs (Intel Xeon).", "Together these used 14 vCPU-hours."]}}